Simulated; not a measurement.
{"fragment": "F", "formula": "F", "face": "Ir(100)", "about": "Part of a network of reactions for the thermal atomic layer deposition of Ir on itself. The slab was cut from the crystal at rev-vdW-DF2's lattice (a = 3.859 Å), and is 7.7 Å thick, with its lowest 60% of atoms held. In rev-vdW-DF2 its surface energy is 22% above that of the lowest face that was tried, (111). In rev-vdW-DF2's tests of this slab with Cl, CO and an adatom, a finer k-mesh than the energies' moved an energy of adsorption by up to 0.009 eV (0.5%), a wider cell (where the site was the same) by 0.02 eV (0.9%), and more held layers by 0.06 eV (3.3%), where the percentages are of those energies' mean size. This face is as it was cut. A real clean Ir(100) takes on a denser, nearly hexagonal top layer, which many adsorbates undo, and which wasn't calculated.", "method": "Plane-wave PAW DFT. rev-vdW-DF2 made the structures and vibrations, from starts that learned potentials proposed, and r²SCAN+rVV10, optB88-vdW and RPBE are single points on those structures. optB88-vdW is close kin to rev-vdW-DF2, so their agreement shows little, and RPBE has no dispersion, so it binds large fragments too weakly. A star marks what is adsorbed. Each fragment is alone in its cell on a clean face, where a film that grows is crowded and rough. Energies are electronic, with no zero-point energy unless they say so. The slab is Ir80, with its lowest 48 atoms held, in a cell of 1.19 nm² by 22.5 Å, with a dipole correction. Its k-mesh is 2×2 shifted for structures and 3×3 shifted for energies, which are extrapolated from a Gaussian smearing of 0.2 eV. Each energy had a search for lower electronic states. rev-vdW-DF2's also tested for a magnet, and the other methods have spin only where it found one. Free molecules and solids were relaxed in rev-vdW-DF2 too, in cells and meshes of their own, and each method has one cutoff for them and the slab. Atoms count as bonded within 1.22 times the sum of their covalent radii plus 0.1 Å, and hollows of different stacking aren't told apart. Wavenumbers are with the slab held still, so by the reduced mass the stretch of a bond to one of its atoms is too low, by up to about half where that atom is much the lighter.", "search": "The learned potential PET-MAD relaxed 32 starts, which were made by docking it at random sites. Another learned potential relaxed 48 more starts. DFT relaxed 2 of the proposed structures.", "known_errors": ["Against 9 binding energies of H, O and small molecules on Ru, Rh and Ir, derived from measurements, the mean absolute error was 0.33 eV (29% of the mean size) in rev-vdW-DF2, 0.49 (43%) in r²SCAN+rVV10, 0.33 (29%) in optB88-vdW and 0.29 (25%) in RPBE. In rev-vdW-DF2, all of them were too strong. RPBE's error is mostly that of NH₃ and two alkanes, which it binds too weakly or not at all. In rev-vdW-DF2, 7 differences between them of over 0.2 eV (0.61 on average) were 25% off, and 100% had the right sign. So rev-vdW-DF2 missed our pass mark (0.2 eV and 25%, with differences under 50% off and 85% right in sign). Trends between faces are barely tested. No measured case had a halogen, a precursor or a large ligand, or was on Mo or a compound.", "A random 75 early fragments were searched again, about three times as hard and from another seed. In rev-vdW-DF2 that found a state over 0.1 eV lower (3% of a mean formation energy) in 6 of them, by at most 0.8 eV. The larger ones among them had had about 50 to 65 starts on PET-MAD, where later ones have 112."], "adsorption_energy_eV": {"reaction": "F(g) → F*", "unpaired_electrons_in_the_gas": 1, "rev-vdW-DF2": -3.89, "r²SCAN+rVV10": -3.84, "optB88-vdW": -3.87, "RPBE": -3.37, "range": "0.52 eV, 14% of their mean size (0.05 eV without RPBE)", "signs": "agree"}, "formation_energy_eV": {"reaction": "HF(g) → F* + 0.5 H2(g)", "rev-vdW-DF2": 0.0, "r²SCAN+rVV10": -0.17, "optB88-vdW": -0.07, "RPBE": 0.31, "range": "0.48 eV, 349% of their mean size (0.17 eV without RPBE)", "signs": "differ, but only by RPBE's"}, "desorption": {"about": "Whole, by detailed balance with an ideal gas, assuming that every collision sticks with no barrier, on 15 sites a nm². It may react sooner. The adsorbate's atoms vibrate harmonically on a rigid slab, with imaginary modes and those under 50 cm⁻¹ raised to that, which understates the entropy of what is loosely bound.", "°C": [200, 300, 400], "rev-vdW-DF2_zero_point_change_on_adsorbing_eV": 0.04, "free_energy_of_adsorption_at_10_Pa_eV": {"rev-vdW-DF2": [-2.87, -2.66, -2.46], "r²SCAN+rVV10": [-2.82, -2.61, -2.41], "optB88-vdW": [-2.85, -2.64, -2.43], "RPBE": [-2.35, -2.14, -1.93]}, "log10_rate_constant_per_s": {"rev-vdW-DF2": [-26.3, -19.2, -14.2], "r²SCAN+rVV10": [-25.8, -18.8, -13.8], "optB88-vdW": [-26.1, -19.0, -14.0], "RPBE": [-20.7, -14.6, -10.3], "range": [5.6, 4.6, 3.9], "range_without_RPBE": [0.5, 0.4, 0.4]}}, "in_rev-vdW-DF2": {"bonded": "F to 2 Ir", "bonds_to_the_slab_Å": {"F1–Ir(s)": [2.13, 2.13]}, "bader_charge_e": -0.59, "work_function_eV": {"clean": 5.81, "with_it": 5.92}, "d_band_centre_of_the_bonded_atoms_when_clean_eV": -2.02, "largest_move_of_a_slab_atom_Å": 0.1, "wavenumbers_cm-1": "134 224 366", "poses_and_their_eV_above_it_on_the_structures_mesh": [["F to 2 Ir", 0.0], ["F to 1 Ir", 0.1]], "structure_Å": "F1 0.00 0.00 1.63; Ir(s) -1.44 0.00 0.06; Ir(s) 1.44 0.00 0.06"}, "run_times": ["a search for a fragment's poses with the learned potential PET-MAD (81 atoms): 67 s on 16 vCPUs (Intel Xeon).", "relaxations with a learned potential, and not DFT (81 atoms): 2 s on one shared H100.", "rev-vdW-DF2 relaxation of a slab, 3 runs (80 to 81 atoms): 58 to 275 s each on 16 vCPUs (Intel Xeon).", "rev-vdW-DF2 single point on a slab, with a search for lower electronic states, 4 runs (80 to 81 atoms): 42 to 768 s each on 16 vCPUs (AMD EPYC, Intel Xeon).", "r²SCAN+rVV10 single point on a slab, with a search for lower electronic states, 2 runs (80 to 81 atoms): 184 to 390 s each on 16 vCPUs (AMD EPYC, Intel Xeon).", "optB88-vdW single point on a slab, with a search for lower electronic states, 2 runs (80 to 81 atoms): 99 to 108 s each on 16 vCPUs (Intel Xeon).", "RPBE single point on a slab, with a search for lower electronic states, 2 runs (80 to 81 atoms): 84 to 98 s each on 16 vCPUs (Intel Xeon).", "rev-vdW-DF2 force constants of an adsorbate by finite differences in the DFT code (81 atoms): 305 s on 16 vCPUs (Intel Xeon)."]}